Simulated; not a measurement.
{"formula": "BaAu4In2", "space_group": "I4/mmm", "property": "optical response and colour of a metal", "method": {"name": "r²SCAN", "program": "dft", "known_error": "In our tests on 21 metals, its reflectance near 633 nm missed the measured one by 4 percentage points in the median, but by 19 to 28 in copper, TiN and AuAl₂, and in an earlier test by 38 in VN."}, "notes": ["The spectrum is that of independent particles, without local fields or spin–orbit coupling. The free electrons' damping isn't calculated, but taken as 0.1 eV. The transitions between bands are smeared by 0.1 eV, and their lifetimes, which would smooth peaks and dips, are left out.", "A reflectance is a flat surface's at normal incidence, and the colour is that of its mirror reflection in daylight. They and ε are means over polarisations. The film is free-standing and has that mean ε, and the sunlight is AM1.5G. The sphere is far smaller than the wavelength, and a value for a range is a mean over photon energy.", "r²SCAN puts the filled d bands of Au too high, so any transitions from them begin too low, in a true metal by some tenths of an eV.", "The lowest plasmon is taken as the first energy at which ε₁ rises through zero with an ε₂ under 2, or under 5 if that zero is sharp. The strongest peak of energy loss can lie far higher. Over 8 eV ε₁ often grazes zero, so the plasmon can be many eV wide, and another zero could have counted. Its energy hasn't been tested against measurement."], "values": {"unscreened_plasma_energy_of_free_electrons_eV": 4.88, "least_unscreened_plasma_energy_over_polarisations_eV": 4.66, "polarisation_of_plasmon_and_onset": "none, as they are those of the mean ε", "lowest_plasmon_eV": 9.41, "interband_onset_eV": null, "reflectance_percent": {"450 nm": 63, "550 nm": 68, "633 nm": 69, "650 nm": 69}, "permittivity_at_633_nm": {"ε1": -14, "ε2": 21}, "interband_ε2": {"0.5 eV": 72, "0.75 eV": 69, "1 eV": 46, "1.25 eV": 37, "1.5 eV": 32, "2 eV": 20, "3 eV": 8.7, "5 eV": 4.2}, "plasmonic_quality_−ε1/ε2_at_633_nm": 0.69, "colour_CIELAB": {"L*": 86, "a*": 0, "b*": 4, "C*": 4}, "sunlight_absorbed_by_an_opaque_piece_percent": 31, "daylight_through_a_10_nm_film_percent": 24, "width_of_hyperbolic_range_eV": 0.0, "absorption_of_a_small_sphere_in_water_um2_per_um3": {"400 to 700 nm": 18, "700 to 1350 nm": 3.7}, "mean_interband_ε2_from_800_to_2500_nm": 51}, "structure": {"cell": {"a": 7.309, "c": 5.897}, "sites": [["Ba", "2a", 0, 0, 0], ["Au", "8h", 0.3085, 0.3085, 0], ["In", "4d", 0, 0.5, 0.25]], "relaxed_in": "r²SCAN", "starting_structure": "a calculated one from the Alexandria database"}, "ground_state": {"method": "r²SCAN", "program": "dft", "energy_above_hull_meV_per_atom": 51, "magnetic_order": "none"}, "notes_on_the_results": {"notes": ["The free electrons' plasma energy is 4.88 eV (5.0 across c and 4.7 along c). With the transitions between bands, the lowest plasmon lies at 9.41 eV, where the mean ε₁ rises through zero and ε₂, with the free electrons' part, is 2.0.", "Up to 8 eV, the mean ε₂ of the transitions between bands has a local peak of 74 at 0.6 eV. It is already over 1 at 0.3 eV, the lowest energy that is looked at, so no onset is given. A clear window, in which it stays under 1 just above the plasmon, is looked for only where the plasmon lies under 5 eV.", "At 633 nm, by axis, ε is −17 + 22i across c and −8.3 + 19i along c. Depending on the polarisation, it reflects 73% across c and 63% along c, a contrast of 10 points.", "The absorption of a small sphere of it in water has no strong, clear peak between 0.5 and 5 eV, but rises to 94 μm² per μm³ by 5 eV. The sphere's plasmon needs ε₁ near −3.5 and a small ε₂."]}, "run_times": {"this_property": ["r²SCAN single point with independent-particle optics (7 atoms, 360 k-points, 108 bands, k·p interpolation between the k-points): 61 s on 4 vCPUs (Intel Xeon)."]}}